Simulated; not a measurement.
{"formula": "KNOF2", "space_group": "Pnma", "property": "lattice thermal conductivity", "of": {"temperature_K": 300}, "method": {"name": "the phonons' Boltzmann equation with three-phonon, four-phonon and isotope scattering, and wave-like tunnelling between branches, on forces from r²SCAN", "program": "The DFT code, phono3py 4.13 and FourPhonon 1.3, with our own scripts for the force constants", "known_error": "In our tests near 300 K, some in PBEsol, crystals that were too anharmonic for this method or had imaginary modes came out at 0.3 to 4 times the measured value."}, "notes": ["The crystal is taken as perfectly ordered, and any mixing of its elements on one kind of site, as in a solid solution, would usually lower the conductivity, and greatly if their masses differ widely.", "Wavevectors q are in the reciprocal axes of the conventional cell.", "The remaining notes are on the crystal's structure and ground state.", "The gap in r²SCAN is typically 20 to 30% too narrow, by our tests."], "caution": "Some of these results are doubtful; see the notes after them.", "values": {"conductivity_W_per_m_K": null}, "structure": {"cell": {"a": 6.838, "b": 6.279, "c": 7.309}, "sites": [["K", "4c", 0.1152, 0.25, 0.1172], ["N", "4c", 0.0191, 0.25, 0.7117], ["O", "4c", 0.0485, 0.25, 0.5628], ["F", "8d", 0.1739, 0.0186, 0.8156]], "relaxed_in": "r²SCAN", "starting_structure": "a calculated one from the Materials Project"}, "ground_state": {"method": "r²SCAN", "program": "dft", "energy_above_hull_meV_per_atom": 0, "magnetic_order": "none"}, "notes_on_the_results": {"notes": ["The conductivity isn't settled, since the calculation gives its phonons a mean width of 23.0% of their frequencies, counting none as over 100%, which is too wide for the method, whose limit is 8%. That width may be the method's error, since the crystal has stiff bonds, with phonons up to 2072 cm⁻¹, and where such bonds swing, as in a molecular ion, this method can overstate four-phonon scattering. Without four-phonon scattering, whose calculated rates are unsure once they are so high, the mean width would be 7.6%. The fitted force constants give no imaginary phonon.", "The solution itself came to 1.05 W/(m K), as a mean over directions. That and the figures below may be far off, and count as no values. In our tests, crystals that were too anharmonic mostly came out at 0.4 to 0.9 times their measured conductivities, but CuI at 4 times. The force constants were fitted to the forces in 70 randomly displaced supercells, with Born charges found by perturbation theory with r²SCAN.", "By direction, the solution came to 0.57 W/(m K) along a, 0.86 along b and 1.73 along c.", "The heat capacity is 2.22 MJ/(m³ K). In displacements as large as classical thermal motion's, the cubic forces are 22% of the harmonic ones. The strongest bonds set that figure, which says little of a loosely held atom. Over all the modes, most of which carry little heat, the phonons' widths are on average 23.0% of their frequencies, and would be 7.6% without four-phonon scattering. Four-phonon collisions make 50% of the scattering of those that carry the heat.", "Half of the heat is carried by phonons below 43 cm⁻¹, and nine tenths below 250, in a spectrum that reaches 2072 and whose widest gap runs from 527 to 2036. Half is carried by free paths of over 1.4 nm, in modes that hold 1.8% of the heat capacity. Half is carried by phonons that are faster than 2.0 km/s, and half by those that live longer than 0.72 ps. These medians follow whichever modes still carry the heat, so more scattering can raise them. Those figures are of the mean over directions. In the worst one, half of the heat is carried by modes that hold 1.4% of the heat capacity, and the carriers' velocities have a median component that way of 1.4 km/s, and their lifetimes a median of 0.52 ps. In the best, those are 0.41%, 1.9 km/s and 0.98 ps.", "By frequency, in steps of 50 cm⁻¹ from zero, the shares of the heat are 58, 15, 6, 4, 6 and 6%, with 4% above 300. By branch, counted from the lowest at each wavevector, the first 6 carry 16, 25, 22, 3, 2 and 1%, and the other 54 together 31%.", "These are the 8 modes with the largest shares of the heat on this mesh of 343 wavevectors, each with its number of equivalent wavevectors, its frequency, speed and lifetime, and their joint share: branch 3 at q = (0, 0, 1/7), ×2, 24 cm⁻¹, 3.5 km/s, 6.3 ps, 3.8%; branch 3 at q = (1/7, 0, 1/7), ×4, 33 cm⁻¹, 3.4 km/s, 3.0 ps, 3.1%; branch 3 at q = (0, 1/7, 1/7), ×4, 43 cm⁻¹, 3.9 km/s, 1.9 ps, 2.8%; branch 3 at q = (0, 1/7, 0), ×2, 34 cm⁻¹, 4.2 km/s, 2.0 ps, 2.1%; branch 2 at q = (1/7, 1/7, 0), ×4, 23 cm⁻¹, 2.4 km/s, 3.6 ps, 2.1%; branch 2 at q = (1/7, 1/7, 1/7), ×8, 24 cm⁻¹, 2.0 km/s, 2.8 ps, 2.0%; branch 3 at q = (1/7, 1/7, 1/7), ×8, 47 cm⁻¹, 3.5 km/s, 0.81 ps, 1.7%; branch 2 at q = (0, 1/7, 0), ×2, 21 cm⁻¹, 2.6 km/s, 3.9 ps, 1.7%. The modes nearest Γ also stand for the longer waves that the mesh misses, so their shares, and those of the lowest frequencies, depend on the mesh. The four-phonon rates are sampled at random, so the lifetime and share of a mode that is scattered mostly that way can be far off.", "It would be 32% higher without four-phonon scattering, the same with one isotope of each element, and the same by relaxation times, which treat every collision as resisting the flow. Tunnelling between modes gives 75% of it, or 0.79 W/(m K), which is left out of the shares of the heat above. Our own correction for the longest sound waves, which phono3py's mesh samples poorly, gives 3% of the conductivity. In grains of 100 nm, whose walls scatter every phonon, it is 1.04 W/(m K), or 99% as much. That includes 0.79 W/(m K) of tunnelling, which was calculated again with the walls' scattering added to the modes' widths. Of the heat in those grains, tunnelling aside, half is carried below 44 cm⁻¹ and nine tenths below 253, and the lowest three branches carry 62%. With tunnelling, the conductivity within such a grain is 0.56 W/(m K) along a, 0.84 along b and 1.72 along c. Tunnelling isn't calculated again for the mean values without four-phonon scattering and with one isotope of each element, but is held at 0.79 W/(m K).", "By the fitted force constants, the lowest optical mode at Γ is 60 cm⁻¹, moving the atoms mostly along a, with 38% of its kinetic energy on F, 33% on O, 14% on N and 14% on K; and the lowest mode of the waves that double the cell, at q = (0, 1/2, 1/2), is 3 cm⁻¹, with 34% of its kinetic energy on K, 32% on F, 22% on O and 13% on N. Under 40 cm⁻¹ the fit can be off by tens of cm⁻¹, and can hide a weak instability. A mode can be low because its atoms are heavy, so these shares needn't show which atom is held most loosely.", "At 300 K its phonons are strongly damped. Heat then also shifts their frequencies, which is left out, and can change the value by a third or more. The widths and the four-phonon share may be too high, and the conductivity too low, since the crystal has stiff bonds, with phonons up to 2072 cm⁻¹, and where such bonds swing, as in a molecular ion, this method can overstate four-phonon scattering.", "A separate calculation of its harmonic spectrum, by frozen waves, found no imaginary mode at its own wavevectors.", "The remaining notes are on the crystal's structure and ground state.", "The crystal's relaxation moved far from the starting structure."]}, "run_times": {"this_property": ["Drawing of randomly displaced supercells: 2 s on 4 vCPUs (Intel Xeon).", "r²SCAN single point, 58 runs: from 8 s (100 atoms, 2 k-points) to 29 s (100 atoms, 2×2×2 k-mesh) on 16 vCPUs, summing to 12 min.", "r²SCAN single point, 16 runs: from 15 s to 24 s (both of those: 60 atoms, 4 k-points) on 4 vCPUs (AMD EPYC), summing to 5.2 min.", "r²SCAN DFPT permittivity and Born charges with their ground state (20 atoms, 36 k-points, further k-points of its own for the field's response): 11 s on 16 vCPUs (AMD EPYC).", "phono3py and FourPhonon, phonon Boltzmann transport with three-phonon scattering and randomly sampled four-phonon processes, after a fit of force constants to given forces (20 atoms, 343 three-phonon q-points): 3.2 min on 16 vCPUs (AMD EPYC).", "Together these used 4.5 vCPU-hours."]}}